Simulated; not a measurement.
{"formula": "Ni13Cu3", "space_group": "Amm2", "property": "plasma frequency and Fermi velocity", "method": {"name": "r²SCAN", "program": "The DFT code and BoltzTraP2 26.3.1", "known_error": "In our tests on 28 metals, its plasma frequencies missed the measured ones by 13% in the median and were mostly too high, most of all in the magnets Fe and FeSn, at 1.7 and 2.6 times the measured."}, "notes": ["BoltzTraP2 interpolated the bands from 10108 irreducible k-points. The sums over the Fermi surface are at 300 K, without spin–orbit coupling. The plasma frequency is Drude's, unscreened. All electrons are taken to have one mean free path λ, which isn't calculated. Correlations that make electrons heavier are left out.", "These are the figures of the magnetic order that is given, and can change much with that order.", "The remaining notes are on the crystal's structure and ground state.", "r²SCAN can give a metal moments that are too large, or that the real one lacks, and can choose the wrong order."], "structure": {"cell": {"a": 6.967, "b": 6.985, "c": 7.009}, "sites": [["Ni", "2a", 0, 0, 0], ["Ni", "2a", 0, 0, 0.4954], ["Ni", "2b", 0.5, 0, 0.0017], ["Ni", "4c", 0.2493, 0, 0.2482], ["Ni", "4d", 0, 0.2475, 0.2484], ["Ni", "4e", 0.5, 0.2461, 0.2498], ["Ni", "8f", 0.2481, 0.2481, 0.9985], ["Cu", "2b", 0.5, 0, 0.5005], ["Cu", "4c", 0.2497, 0, 0.7483]], "relaxed_in": "r²SCAN", "starting_structure": "a calculated one from the Alexandria database"}, "values": {"plasma_frequency_eV": 5.78, "rms_fermi_velocity_1e5_m_per_s": 3.32, "resistivity_times_mean_free_path_1e-16_ohm_m2": 8.15, "lowest_plasma_frequency_eV": 5.7, "highest_plasma_frequency_eV": 5.84, "resistivity_times_mean_free_path_along_best_axis_1e-16_ohm_m2": 7.69, "resistivity_times_mean_free_path_along_worst_axis_1e-16_ohm_m2": 8.7, "spin_polarisation_of_current_percent": 76}, "ground_state": {"method": "r²SCAN", "program": "dft", "energy_above_hull_meV_per_atom": 39, "magnetic_order": "ferromagnetic"}, "notes_on_the_results": {"notes": ["The plasma frequency is 5.84 eV along c, 5.80 along b and 5.70 along a, with a root mean square of 5.78.", "The resistivity times λ is 7.69 × 10⁻¹⁶ Ω m² along c, 8.12 along b and 8.70 along a, with a harmonic mean of 8.15.", "The mean plasma frequency is 5.42 eV for the majority spin and 1.99 eV for the minority spin, which add in squares. In these sums the two spins have 0.15 and 1.08 states per eV and atom, with root-mean-square velocities of 8.89 and 1.22 × 10⁵ m/s. With one relaxation time, the current's spin polarisation is 76%, in favour of the majority spin."]}, "run_times": {"this_property": ["r²SCAN single point with band energies, 78 runs (16 atoms, 500 k-points, spin-polarised): from 55 s (bands at 93 k-points) to 5.8 min (bands at 160 k-points) on 16 vCPUs, summing to 2.8 h.", "BoltzTraP2, band interpolation and Boltzmann transport, 4 runs (16 atoms): from 43 s (31 bands, 532 irreducible k-points) to 61 s (33 bands, 203 irreducible k-points) on 4 vCPUs (AMD EPYC), summing to 3.5 min.", "BoltzTraP2, band interpolation and Boltzmann transport, 2 runs (16 atoms, 33 bands): 95 s (3,629 irreducible k-points) and 7.6 min (10,108 irreducible k-points) on 32 vCPUs.", "Together these used 50 vCPU-hours."]}}